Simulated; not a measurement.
{"formula": "RbAuTe4", "space_group": "C2/c", "property": "Bader charges", "method": {"name": "r²SCAN+rVV10, with Bader's analysis of the density", "program": "our DFT code", "known_error": "In our tests on over 100 crystals, our DFT code's and VASP's mean charges of an element differed by 0.01 e in the median, and by about 0.3 e at most, in perchlorates, where our DFT code's match a calculation with all the electrons."}, "notes": ["A Bader charge is not an oxidation state: in a salt it's usually smaller, and in an alloy it also counts how the atoms share the space.", "Our own script averages the atoms' charges, and gives any maximum of the density on a bond between two like atoms of a non-metal or metalloid to those atoms.", "The values leave out spin–orbit coupling.", "The remaining notes are on the crystal's structure and ground state.", "Without spin–orbit coupling, a narrow gap in r²SCAN+rVV10 of a compound of Sb, Te, Hg or Tl can be too wide as well as too narrow."], "structure": {"cell": {"a": 11.748, "b": 7.989, "c": 10.692, "beta": 117.99}, "sites": [["Rb", "4e", 0, 0.3864, 0.25], ["Au", "4a", 0, 0, 0], ["Te", "8f", 0.159, 0.1948, 0.7186], ["Te", "8f", 0.1967, 0.0048, 0.4435]], "relaxed_in": "r²SCAN+rVV10", "starting_structure": "a calculated one from the Alexandria database"}, "values": {"mean_charges_e": {"Rb": 0.81, "Au": -0.29, "Te": -0.13}, "mean_basin_volumes_Å3": {"Rb": 30.0, "Au": 29.1, "Te": 39.8}}, "ground_state": {"method": "r²SCAN+rVV10", "program": "our DFT code", "energy_above_hull_meV_per_atom": 43, "magnetic_order": "none"}, "run_times": {"this_property": ["Our DFT code, r²SCAN+rVV10 single point with Bader charges (12 atoms, 96 k-points): 20 s on 16 vCPUs (Intel Xeon)."]}}